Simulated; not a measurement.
{"formula": "Ge4Se3S", "space_group": "P-1", "property": "point defect", "of": {"defect": "La on Ge's site", "site": ["Ge", "2i", 0.244, 0.8698, 0.3799]}, "method": {"name": "r²SCAN+rVV10 supercell at one k-point, searched from several starting structures in PBEsol, corrected for its size, and set against HSE06's band edges, with the energies of the states that are stable or nearly so from a larger supercell of 144 atoms", "program": "VASP 6.6.1, with our DFT code for the band edges and the permittivity, and pydefect 0.10.1 for the correction", "known_error": "Twenty donors' levels were 0.15 eV from measured ones on average, but the seven deeper than 0.1 eV were 0.4 off and the worst 1.4; formation energies were 0.5 eV off for Schottky and Frenkel pairs, nearly all in halides, and a like calculation of neutral oxygen vacancies was 0.8 eV off; those tests had no larger supercell."}, "notes": ["Only the nearest neighbours are listed, so longer bonds may be left out. An element's sites are numbered in the order in which the structure lists them.", "The remaining notes are on the crystal's structure and ground state.", "The gap in r²SCAN+rVV10 is typically 20 to 30% too narrow, by our tests."], "caution": "Some of these results are doubtful; see the notes after them.", "structure": {"cell": {"a": 5.877, "b": 5.877, "c": 11.481, "alpha": 101.78, "beta": 102.24, "gamma": 100.62}, "sites": [["Ge", "2i", 0.1279, 0.2457, 0.1247], ["Ge", "2i", 0.2415, 0.6162, 0.6207], ["Ge", "2i", 0.244, 0.8698, 0.3799], ["Ge", "2i", 0.3624, 0.255, 0.8678], ["Se", "2i", 0.2074, 0.6968, 0.1511], ["Se", "2i", 0.2975, 0.8065, 0.8499], ["Se", "2i", 0.3034, 0.2988, 0.3547], ["S", "2i", 0.1889, 0.2113, 0.6501]], "relaxed_in": "r²SCAN+rVV10", "starting_structure": "an ordered model of a disordered alloy, made by putting other elements into a structure from the Materials Project or the Crystallography Open Database and relaxing it with the learned potential PET-OMat"}, "values": {"host_band_gap_eV": 1.45, "stable_charges": [1, 0], "further_charges_may_be_stable": true, "transition_levels": [{"charges": "+1/0", "above_valence_band_eV": 1.44, "below_conduction_band_eV": 0.01, "kind": "shallow donor"}], "formation_energy_with_fermi_level_at_valence_band_top_eV": {"+1": 0.52, "0": 1.96}, "formation_energy_with_fermi_level_in_mid_gap_eV": 1.25, "growth_for_these_energies": {"favours_the_defect": "most", "chemical_potentials_from_elements_at_0_K_eV": {"La": -5.69, "Ge": 0.0}, "in_equilibrium_with": ["the phases into which the crystal would decompose, in its place", "elemental Ge", "solid GeS₂ from the Materials Project", "solid La₄Ge₃S₁₂ from the Materials Project"]}}, "ground_state": {"method": "r²SCAN+rVV10", "program": "our DFT code", "energy_above_hull_meV_per_atom": 31, "magnetic_order": "none"}, "notes_on_the_results": {"notes": ["Charges from +1 to −1 were calculated, in a supercell of 64 atoms whose images lie 11.8 Å apart. There, at one mean-value k-point, away from Γ, VASP relaxed 33 defect structures with PBEsol, and then, with r²SCAN+rVV10, the best at each charge that the defect held. A relaxation stops, often at its first step in the second functional, once it is predicted to gain under 4 meV more in the first or 8 meV in the second, and that gain is counted. One that runs out of steps may have up to 50 meV left. The size correction (after Kumagai and Oba) uses a static permittivity of 17 to 22 by axis. Each of three sites of Ge had its own search through the charges. The numbers here are for the site Ge3, on which the defect costs least in r²SCAN+rVV10, to within 0.05 eV, at a charge of +1. Of the four sites that Ge has, only three were calculated.", "Aligned by the mean electrostatic potential, HSE06's valence-band top lies 0.15 eV below r²SCAN+rVV10's, and its conduction-band bottom 0.21 eV above r²SCAN+rVV10's, whose gap is 1.10 eV with the supercell's settings. Unless it is said below, a deep level stays put while those edges move, so its depth changes by that edge's shift.", "With r²SCAN+rVV10, VASP also relaxed the states that are stable or nearly so in a larger supercell, of 144 atoms whose images lie 15.6 Å apart, and corrected them likewise. That changed their energies by 0.00 eV at +1. The results include those changes, while the structures and any other state's energy are the first cell's. Counting from the valence-band top, the first cell alone gave (+1/0) shallow, about 0.011 eV from the conduction-band bottom by a hydrogen-like model.", "The level (+1/0) is shallow: no deeper state of its electron was found by a search that began in PBEsol, and a hydrogen-like model with a calculated band mass of 0.28 free-electron masses binds it by roughly 0.011 eV.", "At a charge of +1, it has 3 S at 2.94 to 3.17 Å, 4 Se at 3.03 to 3.31 Å and 2 Ge at 3.15 Å, where Ge had 1 S at 2.44 Å and 2 Se at 2.56 Å, and lies 0.6 Å off the site.", "These energies put the crystal 31 meV per atom above its competing phases of other formulas, so it is taken as level with them, which narrows the chemical potentials' range or fixes them.", "Where La has a partly filled d or f shell, its levels are less sure, since r²SCAN misplaces such a shell. At a charge of −1 the extra electrons spread widely from each of the search's usual starting structures that settled in PBEsol, whose conduction band lies too low. So four distorted starting structures were relaxed again at a k-point where that band lies 0.61 eV higher. None gave a settled structure with those electrons localised in the gap. A DX centre isn't ruled out.", "The levels on the other sites are only for information, and are from r²SCAN+rVV10's energies in the first supercell, counted from HSE06's valence-band top. On Ge2 it costs 0.05 eV more in mid-gap, and has (+1/0) shallow, about 0.011 eV from the conduction-band bottom by a hydrogen-like model. On Ge1 it costs 0.11 eV more in mid-gap, and has (+1/0) shallow, about 0.011 eV from the conduction-band bottom by a hydrogen-like model.", "The supercell's shape and volume were held, and the strain around this La reaches its images, so the formation energies may be too high or too low.", "The functionals r²SCAN+rVV10, HSE06 and DD-RSH-CAM agree that this defect can turn positive (a donor level), and that it is stable at a charge of +1 and 0. A level counts here however deep it is, and needn't dope the crystal. Further charges may be stable in each. The one level that can be compared is (+1/0): r²SCAN+rVV10, HSE06 and DD-RSH-CAM make it shallow by the same hydrogen-like model, and differ by under 1% of the gap. These results aren't independent: each hybrid starts from r²SCAN+rVV10's structures and spins and tries no other charge, and r²SCAN+rVV10 takes HSE06's band edges."]}, "run_times": {"this_property": ["Our DFT code, r²SCAN single point (16 atoms, 32 k-points): 13 s on 4 vCPUs (AMD EPYC).", "Our DFT code, r²SCAN single point (16 atoms, 140 k-points): 18 s on 16 vCPUs (AMD EPYC).", "Our DFT code, r²SCAN single point with band energies, 3 runs (16 atoms): from 8 s (60 k-points, bands at 4 k-points) to 20 s (32 k-points, bands at 133 k-points) on 16 vCPUs (AMD EPYC), summing to 41 s.", "Our DFT code, r²SCAN single point with band energies (16 atoms, 32 k-points, bands at 15 k-points): 17 s on 4 vCPUs (AMD EPYC).", "Our DFT code, HSE06 single point with band energies (16 atoms, 60 k-points, bands at 9 k-points): 6.8 min on 32 vCPUs (AMD EPYC).", "Our DFT code, r²SCAN DFPT Γ-point phonons, permittivity and Born charges with their ground state (16 atoms, 84 k-points, 216-point k-mesh for the density and further k-points of its own for the field's response): 7.6 min on 16 vCPUs (AMD EPYC).", "pydefect, finite-size charge corrections, 31 runs: 1 to 5 s each on 4 vCPUs (AMD EPYC), summing to 81 s.", "Its runs, timed or not, include those on the perfect crystal, and any on an element, but not those behind its hull of competing phases."]}}